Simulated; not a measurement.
{"step": "Mo(NH)F5* → Mo(NH)F4* + F*", "face": "β-Mo₂N(001)", "about": "Part of a network of reactions for the thermal atomic layer deposition of Mo2N on itself. The slab was cut from the crystal at rev-vdW-DF2's lattice (a = 4.244, c = 7.987 Å), and is 10.3 Å thick, with its lowest 67% of atoms held and Mo and N outermost. In rev-vdW-DF2 it had the lowest surface energy of 12 endings with the film's own formula, of 8 low-index faces that aren't polar, each in its smallest cell. In rev-vdW-DF2's tests of this slab with Cl, CO and an adatom, a finer k-mesh than the energies' moved an energy of adsorption by up to 0.03 eV (1.3%), a wider cell (where the site was the same) by 0.01 eV (0.4%), and more held layers by 0.01 eV (0.6%), where the percentages are of those energies' mean size. In rev-vdW-DF2 3.5% of the bulk crystal's phonon modes are imaginary, down to 125i cm⁻¹, so it may distort, though this slab didn't. By that functional's static energies this ending would take up more N wherever the film is stable, so a lone fragment here binds to a face that would probably be partly covered. Vibrations are taken on a rigid slab, so by the reduced mass the stretch of a bond to one of its N, other than H's, can be a quarter or more too low. The film is taken to be this form of the crystal, though it may grow in another, or be amorphous.", "method": "Plane-wave PAW DFT in our DFT code. rev-vdW-DF2 made the structures and vibrations, from starts that learned potentials proposed, and r²SCAN+rVV10, optB88-vdW and RPBE are single points on those structures. optB88-vdW is close kin to rev-vdW-DF2, so their agreement shows little, and RPBE has no dispersion, so it binds large fragments too weakly. A star marks what is adsorbed. Each fragment is alone in its cell on a clean face, where a film that grows is crowded and rough. Energies are electronic, with no zero-point energy unless they say so. The slab is Mo72N36, with its lowest 72 atoms held, in a cell of 1.08 nm² by 27.5 Å, with a dipole correction. Its k-mesh is 2×2 shifted for structures and 3×3 shifted for energies, which are extrapolated from a Gaussian smearing of 0.2 eV. Each energy had a search for lower electronic states. rev-vdW-DF2's also tested for a magnet, and the other methods have spin only where it found one. Wavenumbers are with the slab held still, so by the reduced mass the stretch of a bond to one of its atoms is too low, by up to about half where that atom is much the lighter. Reactants and products are each at their lowest found, and apart, from runs that aren't among those timed here. Atoms count as bonded within 1.22 times the sum of their covalent radii plus 0.1 Å, and hollows of different stacking aren't told apart.", "search": "The learned potential PET-MAD began 18 scans and 40 guesses with the bonds half made, and refined the lowest, which it also tried at 24 other places. Another learned potential climbed from 32 copies of the lowest tops. DFT tried 4 of the lowest paths, and a lower one may exist. Moves between sites and conformers are taken to be faster than the step. One calculator jumped between all these structures, which is the likely cause of any warning on its trajectory's energy.", "known_errors": ["Against 15 barriers of small molecules on Ru, Rh, Ir and NiAl, derived from measurements (three are those of functionals that match molecular beams, one of them RPBE), the mean absolute error was 0.41 eV (46% of the mean size) in rev-vdW-DF2, 0.50 (55%) in r²SCAN+rVV10, 0.35 (39%) in optB88-vdW and 0.16 (18%) in RPBE. On average rev-vdW-DF2 put the 7 from the gas 0.56 eV (77%) too low, the 5 splittings on the surface 0.29 eV (31%) too low and the 3 recombinations 0.28 eV (22%) too high. In rev-vdW-DF2, 29 differences between them of over 0.2 eV (0.87 on average) were 58% off, and 86% had the right sign. So rev-vdW-DF2 missed our pass mark (0.2 eV and 25%, with differences under 50% off and 85% right in sign). RPBE met it. Trends between faces are barely tested. No measured case had a halogen, a precursor or a large ligand, or was on Mo or a silicide.", "In all 26 whole reactions that were checked against tabulated enthalpies (of metal halides, carbonyls and RuO₄), all four methods put the way from the gaseous precursor to the film too far uphill, by a mean 1.6 to 1.9 eV a molecule (47% to 57% of the mean size). Their spread doesn't show this error, and how it's shared among the steps is unknown.", "A random 162 steps were searched again on PET-MAD alone, about three times as hard and from another seed. In rev-vdW-DF2 its top was over 0.1 eV lower (about 14% of a typical barrier) in 24, and that much higher in 11. Only 10 of the lower ones were converged saddles that lead to the products, and those were at most 0.5 eV lower.", "As a test of the program alone, VASP made r²SCAN+rVV10 single points on the same structures for 1099 steps of smaller fragments without spin. Its barriers differed from our DFT code's by a mean 0.004 eV (0.6% of their mean size), and by at most 0.03."], "outcome": "The top is a saddle that was converged on DFT's forces, with a negative curvature along its mode. DFT relaxations from its two sides gave the structures before and after it. Those could stop at 0.05 eV/Å, so either may be a shelf and no true minimum.", "top_above_the_reactants_eV": {"rev-vdW-DF2": 0.28, "r²SCAN+rVV10": 0.38, "optB88-vdW": 0.34, "RPBE": 0.73, "range": "0.45 eV, 104% of their mean size (0.10 eV without RPBE)"}, "reaction_energy_eV": {"rev-vdW-DF2": -2.21, "r²SCAN+rVV10": -2.16, "optB88-vdW": -2.13, "RPBE": -2.09, "range": "0.12 eV, 6% of their mean size (0.08 eV without RPBE)", "signs": "agree"}, "rates": {"about": "By transition-state theory, at kT/h over the highest in free energy of the top and the two sides, with no tunnelling, diffusion or count of equivalent paths. Where two fragments meet, a constant is per site, and is to be multiplied by both coverages. The adsorbate's atoms vibrate harmonically on a rigid slab, with imaginary modes and those under 50 cm⁻¹ raised to that, which understates the entropy of what is loosely bound.", "°C": [200, 300, 400], "forward": {"rev-vdW-DF2_zero_point_change_to_the_top_eV": 0.0, "rev-vdW-DF2_prefactor_over_the_top_at_300_°C_per_s": "6.3e+11", "log10_rate_constant_per_s": {"rev-vdW-DF2": [8.8, 9.3, 9.7], "r²SCAN+rVV10": [7.7, 8.5, 8.9], "optB88-vdW": [8.3, 8.9, 9.3], "RPBE": [4.0, 5.4, 6.3], "range": [4.8, 3.9, 3.4], "range_without_RPBE": [1.1, 0.8, 0.8]}}, "backward": {"rev-vdW-DF2_zero_point_change_to_the_top_eV": -0.02, "rev-vdW-DF2_prefactor_over_the_top_at_300_°C_per_s": "3.1e+12", "log10_rate_constant_per_s": {"rev-vdW-DF2": [-13.9, -9.3, -6.0], "r²SCAN+rVV10": [-14.4, -9.7, -6.4], "optB88-vdW": [-13.6, -9.1, -5.8], "RPBE": [-17.4, -12.2, -8.5], "range": [3.8, 3.1, 2.7], "range_without_RPBE": [0.8, 0.6, 0.6]}}}, "in_rev-vdW-DF2": {"apart": {"Mo(NH)F5*": "Mo to 2 Mo; F to 1 Mo (×3); N to 1 Mo", "Mo(NH)F4*": "Mo to 4 Mo; F to 1 Mo (×3); N to 1 Mo", "F*": "F to 1 Mo"}, "along_the_path": {"before": {"eV_against_the_top_on_the_structures_mesh": -0.02, "parting_Mo1–F3_Å": 2.23, "bonded": "Mo to 4 Mo and 1 N; F to 1 Mo (×4); N to 2 Mo"}, "top": {"eV_against_the_top_on_the_structures_mesh": 0.0, "parting_Mo1–F3_Å": 2.5, "bonded": "Mo to 4 Mo and 1 N; F to 1 Mo (×4); N to 2 Mo"}, "after": {"eV_against_the_top_on_the_structures_mesh": -0.82, "parting_Mo1–F3_Å": 5.02, "bonded": "Mo to 4 Mo and 1 N; F to 1 Mo (×4); N to 2 Mo"}}, "at_the_top": {"bonds_to_the_slab_Å": {"Mo1–N(s)": [2.08], "Mo1–Mo(s)": [2.62, 2.69, 3.12, 3.27], "F2–Mo(s)": [2.19], "F3–Mo(s)": [2.06], "F4–Mo(s)": [2.09], "F6–Mo(s)": [2.14], "N7–Mo(s)": [2.1, 2.14]}, "own_bonds_Å": {"Mo1–F2": 2.09, "Mo1–F3": 2.5, "Mo1–F4": 2.08, "Mo1–F5": 1.9, "Mo1–F6": 2.08, "Mo1–N7": 2.04, "N7–H8": 1.03}, "bader_charge_e": -2.0, "bader_charges_e": {"Mo1": 2.09, "F2": -0.66, "F3": -0.69, "F4": -0.65, "F5": -0.61, "F6": -0.67, "N7": -1.17, "H8": 0.37}, "work_function_eV": {"clean": 4.15, "with_it": 5.38}, "d_band_centre_of_the_bonded_atoms_when_clean_eV": -0.3, "largest_move_of_a_slab_atom_Å": 0.34, "wavenumbers_cm-1": "123i 87 101 128 139 185 192 221 225 260 272 302 317 389 401 404 464 467 501 548 619 743 815 3347", "structure_Å": "Mo1 0.00 0.00 1.70; F2 -1.03 1.80 1.92; F3 -0.66 -2.41 1.62; F4 1.55 1.38 1.94; F5 -0.13 -0.13 3.60; F6 1.60 -1.33 1.65; N7 -1.96 -0.34 1.21; H8 -2.62 -0.29 1.99; Mo(s) 1.67 -1.85 -0.42; Mo(s) -1.43 1.18 -0.14; N(s) 0.09 -0.46 -0.32; Mo(s) -1.58 -1.93 -0.16; Mo(s) 1.53 1.21 -0.14"}}, "doubts": ["Some of these results are doubtful; see the notes after them."], "notes_on_the_results": {"doubts": ["Mo(NH)F5* has a moment in r²SCAN+rVV10 that differs from rev-vdW-DF2's by over 2 μB, so that energy may include the slab's own magnetism."]}, "run_times": ["a search for a fragment's poses with the learned potential PET-MAD (116 atoms): 853 s on 16 vCPUs (AMD EPYC).", "a search for a step's saddles with the learned potential PET-MAD (116 atoms): 2,086 s on 16 vCPUs (Intel Xeon).", "rev-vdW-DF2 search for a saddle and its ends in our DFT code, with the learned potential PET-MAD choosing the steps, 2 runs (116 atoms): 926 to 4,628 s each on 16 vCPUs (AMD EPYC, Intel Xeon).", "rev-vdW-DF2 relaxation of a slab in our DFT code (108 atoms): 56 s on 16 vCPUs (AMD EPYC).", "rev-vdW-DF2 single point on a slab in our DFT code, with a search for lower electronic states, 3 runs (108 to 116 atoms): 31 to 1,487 s each on 16 vCPUs (AMD EPYC, Intel Xeon).", "r²SCAN+rVV10 single point on a slab in our DFT code, with a search for lower electronic states, 2 runs (108 to 116 atoms): 227 to 323 s each on 16 vCPUs (AMD EPYC).", "optB88-vdW single point on a slab in our DFT code, with a search for lower electronic states, 2 runs (108 to 116 atoms): 79 to 95 s each on 16 vCPUs (AMD EPYC, Intel Xeon).", "RPBE single point on a slab in our DFT code, with a search for lower electronic states, 2 runs (108 to 116 atoms): 122 to 124 s each on 16 vCPUs (Intel Xeon).", "searches for saddles and their ends with a learned potential, and not DFT (116 atoms): 38 s on one shared H100.", "rev-vdW-DF2 force constants of an adsorbate by finite differences in our DFT code, 2 runs (116 atoms): 499 to 1,075 s each on 16 vCPUs (AMD EPYC, Intel Xeon)."]}